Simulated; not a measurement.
{"formula": "SrAuCrTe3", "space_group": "P2_1/m", "property": "altermagnetism and spin splitting", "method": {"name": "r²SCAN+rVV10", "program": "dft", "known_error": "Its classing of a given order agreed with a second analysis for all 137 antiferromagnets in our tests, so it is as sure as the calculated order and structure."}, "notes": ["The values leave out spin–orbit coupling.", "The remaining notes are on the crystal's structure and ground state.", "r²SCAN+rVV10 can give a metal moments that are too large, or that the real one lacks, and can choose the wrong order."], "caution": "The crystal's structure or ground state is in some doubt; see the notes after the results.", "values": {"is_altermagnet": false, "largest_spin_moment_within_a_sphere_μB": 3.24}, "structure": {"cell": {"a": 8.181, "b": 4.237, "c": 9.631, "beta": 101.91}, "sites": [["Sr", "2e", 0.1875, 0.25, 0.2715], ["Au", "2e", 0.0734, 0.25, 0.5857], ["Cr", "2e", 0.662, 0.25, 0.1511], ["Te", "2e", 0.1204, 0.25, 0.8788], ["Te", "2e", 0.5629, 0.25, 0.8607], ["Te", "2e", 0.7082, 0.25, 0.4509]], "relaxed_in": "r²SCAN+rVV10", "starting_structure": "a calculated one from the Open Quantum Materials Database"}, "ground_state": {"method": "r²SCAN+rVV10", "program": "dft", "energy_above_hull_meV_per_atom": 85, "magnetic_order": "antiferromagnetic"}, "notes_on_the_results": {"notes": ["In the calculated order, spins are parallel out to 4.24 Å, and opposed in all of the Cr–Cr pairs at 7.08 Å and in none at 7.26 Å. The real crystal's pattern can be another.", "It isn't an altermagnet, since a translation takes one spin's atoms to the other's, which makes the two spins' bands the same at every k-point. None of the orders that were searched is one.", "The remaining notes are on the crystal's structure and ground state.", "The ground state's bands, in r²SCAN+rVV10, touch or overlap only slightly, and that functional can close a real gap."]}}